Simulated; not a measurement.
{"formula": "MgF2", "space_group": "Pa-3", "property": "surface energy and band edges", "of": {"face": "(1 0 0)", "termination": "F, with Mg at 0.79 Å beneath it as cut"}, "method": {"name": "r²SCAN on a slab, with HSE06 for the band edges that are marked so", "program": "dft", "known_error": "In our tests on ten faces, ionisation energies were on average 0.4 eV off in HSE06 and 0.8 in r²SCAN, and up to 1.1 and 1.7 too low (MgO), and seven faces' affinities 0.3 and 0.4 eV off on average, and up to 0.9 and 1.2; the surface energy is untested."}, "notes": ["The band edges are the crystal's own, and leave out the face's states in the gap.", "The cut breaks 16.4 Mg–F (2.02 Å) bonds per nm², for the two new faces together.", "The slab is bare and stoichiometric. A learned potential (PET-OMat) chose its cut and starting positions, from which r²SCAN relaxed it, with its middle held. A reconstruction may have been missed.", "The remaining notes are on the crystal's structure and ground state.", "A real form can lie above another if it is made at high pressure or temperature. DFT can also misrank two forms, as r²SCAN puts rutile above anatase, and hcp Co above bcc.", "The gap of a halide in r²SCAN is typically 25 to 35% too narrow, by our tests."], "caution": "Some of these results are doubtful; see the notes after them.", "values": {"surface_energy_J_per_m2": 0.98, "ionisation_energy_eV": 9.85, "electron_affinity_eV": 1.82, "ionisation_energy_hse06_eV": 10.96, "electron_affinity_hse06_eV": 1.57, "gap_at_face_eV": 6.67, "filled_surface_states_above_valence_top_eV": 1.2, "empty_surface_states_below_conduction_bottom_eV": 0.16, "tensile_surface_stress_averaged_over_directions_N_per_m": 0.3, "outer_atoms_move_out_from_slab_middle_A": {"F": -0.04}}, "structure": {"cell": {"a": 4.936}, "sites": [["Mg", "4a", 0, 0, 0], ["F", "8c", 0.341, 0.341, 0.341]], "relaxed_in": "r²SCAN", "starting_structure": "a calculated one from the Materials Project", "slab": {"atoms": 60, "thickness_A": 24.7, "surface_cell": {"a": 4.94, "b": 4.94, "gamma": 90.0}}}, "ground_state": {"method": "r²SCAN", "program": "dft", "energy_above_hull_meV_per_atom": 57, "magnetic_order": "none"}, "notes_on_the_results": {"notes": ["The gap is wider than any in our tests, so the band edges may be off by more than in those.", "The remaining notes are on the crystal's structure and ground state.", "The crystal lies 57 meV per atom above another structure of this formula, one from the Materials Project in space group P4_2/mnm."]}, "run_times": {"this_property": ["The learned potential PET-OMat, first guess at the structure, which DFT may not use (12 atoms): 10 s on 4 vCPUs (AMD EPYC).", "The learned potential PET-OMat, screening and relaxations of candidate slabs, 3 runs (at most 128 atoms): from 48 s (1 face) to 4.3 min (9 faces) on 16 vCPUs, summing to 6.0 min.", "r²SCAN relaxation in a fixed cell (48 atoms, 9 k-points, cell with vacuum, 4 steps): 13 s on 4 vCPUs (AMD EPYC 9R45).", "r²SCAN single point, 2 runs: 4 s (12 atoms, 81 k-points) and 14 s (48 atoms, 9 k-points, cell with vacuum) on 4 vCPUs (AMD EPYC).", "r²SCAN relaxation in a fixed cell (72 atoms, 9 k-points, cell with vacuum, 5 steps): 39 s on 4 vCPUs (Intel Xeon 6975P-C).", "r²SCAN relaxation in a fixed cell, 4 runs (cell with vacuum): from 16 s (36 atoms, 16 k-points, 4 steps) to 37 s (60 atoms, 12 k-points, 5 steps) on 16 vCPUs (Intel Xeon), summing to 1.8 min.", "r²SCAN single point, 8 runs: from 3 s (12 atoms, 5×5×5 k-mesh) to 54 s (36 atoms, 25 k-points, cell with vacuum) on 4 vCPUs (Intel Xeon), summing to 3.4 min.", "r²SCAN single point, 2 runs (60 atoms, cell with vacuum): 33 s (25 k-points) and 33 s (15 k-points) on 16 vCPUs (Intel Xeon).", "r²SCAN single point with band energies, 3 runs (cell with vacuum): from 33 s (72 atoms, 9 k-points, bands at 8 k-points) to 2.4 min (60 atoms, 25 k-points, bands at 28 k-points) on 16 vCPUs (Intel Xeon), summing to 4.3 min.", "r²SCAN single point with band energies (12 atoms, 54 k-points, bands at 1 k-point): 3 s on 4 vCPUs (Intel Xeon 6975P-C).", "HSE06 single point, 4 runs: from 14 s (12 atoms, 54 k-points) to 74 s (36 atoms, 6 k-points, cell with vacuum) on 16 vCPUs, summing to 2.2 min.", "Together these used 4.4 vCPU-hours.", "These runs were for 3 cuts of its faces together."]}}